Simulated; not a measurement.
{"formula": "Cs2In2(Te4O10)(TeO3)2", "space_group": "P-1", "property": "an insulator's gap by self-consistent GW, with excitons in the screening", "method": {"name": "QSGW with the vertex, starting from the crystal as relaxed in r²SCAN", "program": "VASP 6.6.1; our DFT code", "as_run": ["QSGW with the vertex, by VASP on top of our DFT code's G₀W₀, on the structure that r²SCAN relaxed in our DFT code, without spin–orbit coupling or phonons. Starting from HSE06, the levels and orbitals are iterated in both G and the screening, first plainly and then with the attraction between electrons and holes in the screening."], "by_quantity": ["band gap, least direct gap: QSGW with the vertex"], "in_general": "Quasiparticle self-consistent GW, with a vertex that adds the attraction between electrons and holes to its screening, and so removes most of plain QSGW's excess. A like method missed measured gaps by 0.3 eV on average over 101 crystals (Großmann and colleagues, 2025). Spin–orbit coupling and phonons, which both narrow gaps, are left out. Our DFT code calculates the first step and VASP the further cycles. Our own scripts extrapolate the first step in plane waves and k-points, add the cycles' change, corrected for their coarse mesh, and interpolate onto denser bands.", "caveats": ["The vertex's step is from 2 k-points, with 88 filled bands and 56 empty ones. The numerical error is about ±0.38 eV, its largest part from the vertex's bands and cycles."]}, "notes": ["QSGW with the vertex, by VASP on top of our DFT code's G₀W₀, on the structure that r²SCAN relaxed in our DFT code, without spin–orbit coupling or phonons. Starting from HSE06, the levels and orbitals are iterated in both G and the screening, first plainly and then with the attraction between electrons and holes in the screening.", "The attraction between electrons and holes makes the electrons screen more strongly, and that is what narrows the gap."], "structure": {"cell": {"a": 5.831, "b": 7.849, "c": 11.349, "alpha": 79.27, "beta": 89.44, "gamma": 70.03}, "sites": [["Cs", "2i", 0.1743, 0.6128, 0.3385], ["In", "1a", 0, 0, 0], ["In", "1f", 0.5, 0, 0.5], ["Te", "2i", 0.0721, 0.8276, 0.6524], ["Te", "2i", 0.2191, 0.5136, 0.9206], ["Te", "2i", 0.4856, 0.0227, 0.1655], ["O", "2i", 0.1108, 0.4708, 0.1016], ["O", "2i", 0.1683, 0.222, 0.4278], ["O", "2i", 0.1724, 0.7611, 0.9194], ["O", "2i", 0.2278, 0.5778, 0.7341], ["O", "2i", 0.2413, 0.127, 0.9025], ["O", "2i", 0.2761, 0.8928, 0.1477], ["O", "2i", 0.2884, 0.8168, 0.5296], ["O", "2i", 0.4076, 0.0775, 0.6733]], "relaxed_in": "r²SCAN", "starting_structure": "a measured one from the Crystallography Open Database"}, "values": {"band_gap_by_QSGW_with_the_vertex_in_eV": 5.85, "least_direct_gap_by_QSGW_with_the_vertex_in_eV": 5.9}, "notes_on_the_results": {"notes": ["Band gap by QSGW with the vertex: 5.85 eV, indirect, from a point near k = (0.26, 0.52, 0.41) to the zone-boundary point k = (0.5, 0.5, 0). The least direct gap is 5.90 eV, at the zone-boundary point k = (0.5, 0.5, 0.5). Other k-points, in another valley or along a flat band, lie so near an edge in energy that whether the gap is direct is too close to tell. Taken at face value, the valence band is 0.03 eV lower at the zone-boundary point k = (0, 0.5, 0.5) than at a point near k = (0.26, 0.52, 0.41), and the conduction band is 0.01 eV higher at the zone-boundary point k = (0.5, 0.5, 0.5) than at the zone-boundary point k = (0.5, 0.5, 0). Here k is in the reciprocal axes of the conventional cell.", "Between the two edge states HSE06 gives a gap of 4.37 eV, one step of GW from it gives 5.59, QSGW gives 6.34 and QSGW with the vertex gives 5.85.", "Spin–orbit coupling narrows r²SCAN's gap by 0.02 eV, which isn't included."], "on_the_method": {"uncertainty_of_the_calculation": {"band gap": "0.38 eV"}}}, "run_times": {"this_calculation": ["Our DFT code, G₀W₀@HSE06 quasiparticle energies with their ground state (26 atoms, 6 k-points, 1,205 bands, 100 eV screening cutoff): 72 s on 16 vCPUs (Intel Xeon).", "Our DFT code, G₀W₀@HSE06 quasiparticle energies with their ground state (26 atoms, 12 k-points, 1,205 bands, 100 eV screening cutoff): 38 s on 60 vCPUs (AMD EPYC).", "Our DFT code, G₀W₀@r²SCAN quasiparticle energies with their ground state, 2 runs (26 atoms, 2 k-points): 27 s (1,205 bands, 100 eV screening cutoff) and 87 s (1,296 bands, 105 eV screening cutoff) on 4 vCPUs (AMD EPYC).", "Our DFT code, G₀W₀@r²SCAN quasiparticle energies with their ground state (26 atoms, 2 k-points, 2,431 bands, 165 eV screening cutoff): 61 s on 16 vCPUs (AMD EPYC).", "Our DFT code, G₀W₀@r²SCAN quasiparticle energies with their ground state (26 atoms, 2 k-points, 4,685 bands, 260 eV screening cutoff): 1.8 min on 60 vCPUs (AMD EPYC).", "Our DFT code, r²SCAN single point with band energies, 2 runs (26 atoms, 24 k-points): 5 s (bands at 4 k-points) and 12 s (bands at 7 k-points) on 16 vCPUs.", "Our DFT code, r²SCAN+SOC single point with band energies (26 atoms, 24 k-points, with a search for the band edges over many further k-points): 40 s on 16 vCPUs (AMD EPYC)."]}}